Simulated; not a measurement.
{"formula": "La3CuO6", "space_group": "P2/m", "property": "lattice thermal conductivity", "of": {"temperature_K": 600}, "method": {"name": "the phonons' Boltzmann equation with three-phonon, four-phonon and isotope scattering, and wave-like tunnelling between branches, on forces from r²SCAN", "program": "The DFT code, phono3py 4.13 and FourPhonon 1.3, with our own scripts for the force constants", "known_error": "In our test of r²SCAN near 300 K on 7 crystals with such strongly damped phonons, it was typically a factor of 1.4 from the measured value, and mostly too low."}, "notes": ["The crystal is taken as perfectly ordered, and any mixing of its elements on one kind of site, as in a solid solution, would usually lower the conductivity, and greatly if their masses differ widely.", "The conductivity is a mean over directions, for the perfect lattice as it is at 0 K, whether or not that survives to this temperature.", "The force constants were fitted to the forces in 142 randomly displaced supercells, with Born charges found by perturbation theory with r²SCAN.", "The strongest bonds set the cubic forces' share, which says little of a loosely held atom.", "The carriers' medians are weighted by the heat that each mode carries, and that of the free path needn't be the product of the other two. These medians follow whichever modes still carry the heat, so more scattering can raise them.", "Branches are counted from the lowest at each wavevector.", "The phonons' mesh has 1,053 wavevectors, and a listed mode's share of the heat is that of all its equivalent wavevectors together. The modes nearest Γ also stand for the longer waves that the mesh misses, so their shares, and those of the lowest frequencies, depend on the mesh.", "Tunnelling between branches is in the conductivity, and is left out of the shares of the heat and of the medians.", "The grains' walls are taken to scatter every phonon. The values by axis within one grain have the bulk crystal's tunnelling.", "An element's sites are numbered in the order in which the structure lists them.", "Wavevectors q are in the reciprocal axes of the conventional cell.", "The remaining notes are on the crystal's structure and ground state.", "In our tests on oxides and fluorides of Cu or Ag that is beyond divalent, the gap in r²SCAN was typically 45 to 65% narrower than HSE06's, which may itself be too wide."], "caution": "Some of these results are doubtful; see the notes after them.", "structure": {"cell": {"a": 3.983, "b": 5.605, "c": 6.849, "beta": 103.64}, "sites": [["La", "1a", 0, 0, 0], ["La", "2n", 0.3857, 0.5, 0.7191], ["Cu", "1c", 0, 0, 0.5], ["O", "2j", 0.5, 0.2546, 0], ["O", "4o", 0.1296, 0.237, 0.3439]], "relaxed_in": "r²SCAN", "starting_structure": "a calculated one, made by putting other elements into a structure from the Materials Project or the Crystallography Open Database and relaxing it with the learned potential PET-OMat"}, "values": {"conductivity_W_per_m_K": 3.1, "conductivity_by_axis_W_per_m_K": {"a": 3.2, "b": 3.3, "c": 2.9}, "principal_conductivities_W_per_m_K": [2.7, 3.3, 3.3], "isotopically_pure_conductivity_W_per_m_K": 3.1, "conductivity_in_100_nm_grains_W_per_m_K": 2.5, "conductivity_by_axis_within_one_100_nm_grain_W_per_m_K": {"a": 2.5, "b": 2.7, "c": 2.3}, "frequency_below_which_heat_is_carried_in_100_nm_grains_cm-1": {"50%": 77, "90%": 374}, "percent_of_heat_by_the_lowest_three_branches_in_100_nm_grains": 59, "lattice_thermal_diffusivity_mm2_per_s": 1.2, "isochoric_heat_capacity_MJ_per_m3_K": 2.65, "heat_carriers": {"median_free_path_nm": 13, "median_speed_km_per_s": 2.9, "median_lifetime_ps": 4.3, "percent_of_heat_capacity_that_carries_half_the_heat": 0.82}, "frequency_below_which_heat_is_carried_cm-1": {"50%": 57, "90%": 312}, "percent_of_heat_by_frequency_cm-1": {"0 to 50": 43, "50 to 100": 27, "100 to 150": 10, "150 to 200": 4, "200 to 250": 2, "250 to 300": 2, "300 to 350": 2, "350 to 400": 2, "400 to 450": 2, "450 to 500": 2, "over 500": 3}, "percent_of_heat_by_branch": {"1": 17, "2": 31, "3": 20, "4": 5, "5": 4, "6": 2, "7 to 30": 21}, "modes_that_carry_the_most_heat": [{"branch": 3, "at": "q = (0, 1/9, 0)", "equivalent_wavevectors": 2, "frequency_cm-1": 43, "speed_km_per_s": 6.4, "lifetime_ps": 22, "percent_of_heat": 3.6}, {"branch": 2, "at": "q = (0, 0, 1/9)", "equivalent_wavevectors": 2, "frequency_cm-1": 19, "speed_km_per_s": 3.5, "lifetime_ps": 83, "percent_of_heat": 3.2}, {"branch": 2, "at": "q = (1/13, 1/9, 0)", "equivalent_wavevectors": 4, "frequency_cm-1": 31, "speed_km_per_s": 3.3, "lifetime_ps": 40, "percent_of_heat": 2.8}, {"branch": 3, "at": "q = (1/13, 0, 0)", "equivalent_wavevectors": 2, "frequency_cm-1": 36, "speed_km_per_s": 5.3, "lifetime_ps": 24, "percent_of_heat": 2.6}, {"branch": 2, "at": "q = (1/13, 0, 0)", "equivalent_wavevectors": 2, "frequency_cm-1": 20, "speed_km_per_s": 3.6, "lifetime_ps": 42, "percent_of_heat": 2.1}, {"branch": 3, "at": "q = (1/13, 0, −1/9)", "equivalent_wavevectors": 2, "frequency_cm-1": 47, "speed_km_per_s": 6.1, "lifetime_ps": 14, "percent_of_heat": 1.8}, {"branch": 2, "at": "q = (1/13, 1/9, −1/9)", "equivalent_wavevectors": 4, "frequency_cm-1": 38, "speed_km_per_s": 3.6, "lifetime_ps": 22, "percent_of_heat": 1.7}, {"branch": 3, "at": "q = (0, 0, 1/9)", "equivalent_wavevectors": 2, "frequency_cm-1": 31, "speed_km_per_s": 5.7, "lifetime_ps": 16, "percent_of_heat": 1.7}], "heat_capacity_weighted_anharmonic_linewidth_percent_of_frequency": 4.7, "cubic_forces_at_classical_thermal_displacements_percent_of_harmonic": 21, "four_phonon_percent_of_heat_carrying_phonons_scattering": 12, "tunnelling_percent_of_conductivity": 15}, "ground_state": {"method": "r²SCAN", "program": "dft", "energy_above_hull_meV_per_atom": 2, "magnetic_order": "none"}, "notes_on_the_results": {"notes": ["The direction of the lowest principal value lies 17° from the normal to a and b.", "The conductivity would be 12% higher without four-phonon scattering, and unchanged in the relaxation-time approximation.", "Our own correction for the longest sound waves, which phono3py's mesh samples poorly, gives 11% of the conductivity.", "Tunnelling isn't calculated again for the mean values without four-phonon scattering, with one isotope of each element and in grains, but is held at 0.47 W/(m K).", "By the fitted force constants, the lowest optical mode at Γ is 85 cm⁻¹, moving the atoms mostly along b, with 76% of its kinetic energy on La (76% on La2) and 24% on O (22% on O2); and the lowest mode of the waves that double the cell, at q = (0, 0, 1/2), is 39 cm⁻¹, moving the atoms mostly along b, with 86% of its kinetic energy on La (61% on La2 and 25% on La1) and 14% on O. Under 40 cm⁻¹ the fit can be off by tens of cm⁻¹, and can hide a weak instability.", "At 600 K its phonons are strongly damped. Heat then also shifts their frequencies, which is left out, and can change the value by a third or more.", "A separate calculation of its harmonic spectrum, by frozen waves, found no imaginary mode at its own wavevectors.", "The remaining notes are on the crystal's structure and ground state.", "The crystal's relaxation began in space group P-1 with 10 atoms in the primitive cell, and ended within 0.03 Å of the higher symmetry of space group P2/m."]}, "run_times": {"this_property": ["Drawing of randomly displaced supercells: 2 s on 4 vCPUs (AMD EPYC).", "r²SCAN single point, 94 runs: from 9 s (40 atoms, 12 k-points) to 30 s (50 atoms, 3×3×3 k-mesh) on 16 vCPUs (AMD EPYC), summing to 21 min.", "r²SCAN single point, 52 runs: from 16 s (30 atoms, 12 k-points) to 43 s (30 atoms, 18 k-points) on 4 vCPUs (AMD EPYC), summing to 22 min.", "r²SCAN DFPT permittivity and Born charges with their ground state (10 atoms, 144 k-points, further k-points of its own for the field's response): 24 s on 16 vCPUs (AMD EPYC).", "phono3py and FourPhonon, phonon Boltzmann transport with three-phonon scattering and randomly sampled four-phonon processes, after a fit of force constants to given forces (10 atoms, 1,053 three-phonon q-points): 5.7 min on 16 vCPUs (Intel Xeon).", "Together these used 8.8 vCPU-hours."]}}